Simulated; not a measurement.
{"formula": "Sr2NiAuAs2", "space_group": "P-6m2", "property": "relaxed structure and formation energy", "method": {"name": "r²SCAN", "program": "dft", "known_error": "On compounds other than oxides and halides in our tests, it missed measured formation enthalpies by 0.06 eV per atom and volumes by 1.6% on average. Its competing phases and elements may have used any of our builds. Put on one zero, their energies agreed within 0.13 meV per atom in nine of ten, but about one magnetic run in fifty ended in another state."}, "notes": ["A learned potential took the relaxation's first steps, and DFT finished it. No distortion of lower symmetry was looked for, except any that an order of spins or orbitals brings, so the crystal may be unstable against one.", "The values with spin–orbit coupling rest on a further run, with no atom moved. All the others leave it out.", "The hull is built from a list of measured and predicted phases of these elements, in the same method. Most of those were relaxed by a learned potential and then loosely by DFT, which in a few left the potential's cell as it was.", "In our tests the cohesive energies of 22 transition metals missed by 0.4 eV per atom on average, and a compound carries its elements' errors in proportion.", "The states at the Fermi level are averaged over about 0.1 eV.", "A label such as As1 counts that element's sites, in the structure's order.", "Our list of phases has no other structure of this formula, so none was compared."], "structure": {"cell": {"a": 4.282, "c": 8.834}, "sites": [["Sr", "2g", 0, 0, 0.2377], ["Ni", "1c", "1/3", "2/3", 0], ["Au", "1f", "2/3", "1/3", 0.5], ["As", "1d", "1/3", "2/3", 0.5], ["As", "1e", "2/3", "1/3", 0]], "relaxed_in": "r²SCAN", "before_relaxation": {"source": "a calculated one from the Open Quantum Materials Database", "space_group": "P-6m2", "cell": {"a": 4.329, "c": 8.818}, "sites": [["Sr", "2g", 0, 0, 0.2377], ["Ni", "1c", "1/3", "2/3", 0], ["Au", "1f", "2/3", "1/3", 0.5], ["As", "1d", "1/3", "2/3", 0.5], ["As", "1e", "2/3", "1/3", 0]]}}, "values": {"formation_energy_eV_per_atom": -0.924, "energy_above_hull_meV_per_atom": 49, "cohesive_energy_eV_per_atom": 3.83, "band_gap_eV": 0.0, "states_at_fermi_level_per_eV_per_atom": 0.39, "unenhanced_sommerfeld_coefficient_mJ_per_K2_per_mol_of_atoms": 0.93, "density_g_per_cm3": 6.88, "volume_Å3_per_atom": 23.38, "magnetic_order": "none", "formation_energy_with_spin_orbit_eV_per_atom": -0.93, "band_gap_with_spin_orbit_eV": 0.0, "states_at_fermi_level_with_spin_orbit_per_eV_per_atom": 0.4, "dimensions_of_bonding": 3, "is_polar": false, "nearest_neighbours_Å": {"Au–As": 2.47, "Ni–As": 2.47, "Sr–Ni": 3.24}, "neighbours": {"Sr": "3 Ni at 3.24 Å, 6 As (3 at 3.24 and 3 at 3.39 Å) and 3 Au at 3.39 Å [SrAs₆ octahedron, angles 78 to 99°]", "Ni": "3 As at 2.47 Å and 6 Sr at 3.24 Å [NiAs₃ trigonal plane]", "Au": "3 As at 2.47 Å and 6 Sr at 3.39 Å [AuAs₃ trigonal plane]", "As1": "3 Au at 2.47 Å and 6 Sr at 3.39 Å", "As2": "3 Ni at 2.47 Å and 6 Sr at 3.24 Å"}, "lowest_mixture_of_other_formulas": [{"formula": "SrAuAs", "space_group": "P6_3/mmc", "share_of_atoms": 0.5, "formation_energy_eV_per_atom": -1.062, "structure_is_from": "the Materials Project"}, {"formula": "Sr4As3", "space_group": "Pbam", "share_of_atoms": 0.259, "formation_energy_eV_per_atom": -1.353, "structure_is_from": "the Materials Project"}, {"formula": "SrNi5As3", "space_group": "Cmcm", "share_of_atoms": 0.167, "formation_energy_eV_per_atom": -0.551, "structure_is_from": "the Materials Project"}, {"formula": "Ni", "share_of_atoms": 0.074}], "energy_above_that_mixture_meV_per_atom": 49}, "notes_on_the_results": {"notes": ["Through its 6 As, Sr shares faces with 2 Sr, edges with 6 Sr, 3 Ni and 3 Au, and corners with 12 Sr (Sr–As–Sr 135 to 137°), 3 Ni and 3 Au. Through its 3 As, Ni shares edges with 6 Sr, and corners with 6 Sr and 6 Ni (Ni–As–Ni 120°). Through its 3 As, Au shares edges with 6 Sr, and corners with 6 Sr and 6 Au (Au–As–Au 120°).", "The formation energy is relative to fcc Sr (ferromagnetic in r²SCAN, unlike the real metal; the moments lower that metal by about 8 meV per Sr atom), ferromagnetic fcc Ni, fcc Au and black As (not its usual form).", "Weak moments appear on a coarse mesh of k-points, but not on the finest."]}, "run_times": {"relaxation_and_ground_state": ["The learned potential PET-OMat, first guess at the structure, which DFT may not use (6 atoms): 10 s on 4 vCPUs (AMD EPYC).", "r²SCAN single point, 10 runs: from 8 s (6 atoms, 256 k-points, light settings) to 52 s (12 atoms, 128 k-points, spin-polarised, light settings) on 4 vCPUs (AMD EPYC), summing to 4.4 min.", "r²SCAN relaxation, 3 runs (6 atoms, spin-polarised, 5 steps): from 13 s (405 k-points) to 26 s (864 k-points) on 16 vCPUs (AMD EPYC), summing to 64 s.", "r²SCAN single point with band energies (6 atoms, 405 k-points, bands at 147 k-points): 24 s on 4 vCPUs (AMD EPYC).", "r²SCAN single point with density of states (6 atoms, 196 k-points, 1,568-point k-mesh for the density of states): 17 s on 4 vCPUs (AMD EPYC).", "r²SCAN+SOC single point with density of states (6 atoms, 196 k-points, 1,568-point k-mesh for the density of states): 23 s on 16 vCPUs (AMD EPYC).", "Together these used 44 vCPU-minutes."]}}